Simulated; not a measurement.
{"material": "amorphous Y₂Zr₂O₇ on Ge", "family": "amorphous insulators on silicon, germanium and other cubic channels", "design": {"channel": "Ge", "host": "Zr", "guest": "Y", "share": 0.5, "nitrogen": 0}, "what": "one cell of amorphous Y₂Zr₂O₇", "formula": "Y18Zr18O63", "method": "Quenched from the melt with the learned potential PET-MAD, which also gave the vibrations, and relaxed with its cell in r²SCAN (our DFT code). The gap with vibrations is from one snapshot, so its difference from the gap at rest is noisy. A gap is at Γ. It passes over one filled level for every 20 anions, and up to as many empty ones that are spread over fewer than ten atoms. The optical permittivity is from r²SCAN in VASP.", "check_against_measurements": {"summary": "This method failed its check, against internal photoemission from one group on 12 channels and photoemission from seven groups on silicon. Between channels, a change in the insulator's conduction edge over the channel's valence edge was 0.68 eV off (root mean square), where 0.5 was allowed and predicting no change gives 0.70. A change of insulator was 0.69 eV off for electrons, against 0.64, and 0.87 for holes, against 0.92. Without silica, both were about twice as far off as predicting no change. Against internal photoemission, the conduction edges of insulators other than silica lay 0.5 eV too low on silicon, on average, and 0.5 eV too high on germanium. Barriers for holes were 0.7 eV too high on average, and Al₂O₃'s and HfO₂'s on silicon 0.9 to 2.3 eV too high. Nine of the alloy channels weren't compared, SiGe among them. The channel's gap, which the barrier for electrons subtracts, is unchecked, as are the density, the permittivity and the bonds.", "properties": {}}, "caveats": ["By our own rule, a cell is partly crystallised if its cations' strongest Bragg peak is over half a perfect crystal's. Glassy ones have 0.15 to 0.4 of it, and some lie between.", "The hybrid's gaps of these glasses can miss those of real films by about 2 eV either way. Silica's is 9.9 eV against a measured 8.9 (Afanas'ev and Stesmans, 2000)."], "quench_ps": 13.8, "partly_crystallised": false, "density_g_cm3": 4.789, "optical_permittivity_zz": 3.754, "gap_ev": {"r2scan": 4.492, "hse06": 5.55, "dielectric_dependent_pbe0": 6.456, "dielectric_dependent_pbe0_with_vibrations": 6.015}, "cations": {"Y": {"anions_around": 6.278, "median_bond_angstrom": 2.304}, "Zr": {"anions_around": 6.0, "median_bond_angstrom": 2.101}}, "largest_force_left_ev_angstrom": 0.038, "structure_from_learned_potential": {"lattice_angstrom": [[11.39, 0.0, 0.0], [0.0, 11.39, 0.0], [0.0, 0.0, 11.39]], "sites_fractional": [["Y", 0.5294, 0.7248, 0.26], ["Y", 0.7978, 0.9908, 0.4706], ["Y", 0.0876, 0.8247, 0.4494], ["Zr", 0.5968, 0.8107, 0.7077], ["Zr", 0.1295, 0.5008, 0.9917], ["O", 0.1367, 0.465, 0.4104], ["O", 0.3678, 0.6545, 0.1731], ["Y", 0.9657, 0.0531, 0.7248], ["O", 0.4822, 0.6513, 0.935], ["O", 0.651, 0.8015, 0.1192], ["O", 0.924, 0.1546, 0.1433], ["O", 0.5024, 0.6755, 0.6474], ["O", 0.0189, 0.0722, 0.9307], ["Y", 0.6248, 0.0654, 0.9087], ["O", 0.5667, 0.0567, 0.0837], ["O", 0.4371, 0.8952, 0.7018], ["O", 0.0541, 0.8817, 0.0509], ["O", 0.9703, 0.6437, 0.7231], ["Zr", 0.1758, 0.0036, 0.9772], ["O", 0.6786, 0.331, 0.2361], ["Zr", 0.8529, 0.3064, 0.6153], ["O", 0.9458, 0.2479, 0.7759], ["Y", 0.8428, 0.7622, 0.2], ["O", 0.4679, 0.6327, 0.4165], ["Zr", 0.1089, 0.5402, 0.5721], ["O", 0.4301, 0.1338, 0.5718], ["Zr", 0.4954, 0.2687, 0.6426], ["Zr", 0.9013, 0.9061, 0.9522], ["O", 0.7154, 0.5868, 0.5179], ["O", 0.1292, 0.548, 0.1628], ["O", 0.9866, 0.8678, 0.8009], ["O", 0.8341, 0.5762, 0.21], ["O", 0.5204, 0.4506, 0.7043], ["O", 0.1726, 0.0464, 0.1662], ["O", 0.2969, 0.7083, 0.7683], ["Zr", 0.652, 0.7053, 0.9717], ["Zr", 0.1187, 0.7467, 0.7835], ["O", 0.3263, 0.1025, 0.983], ["O", 0.8105, 0.4492, 0.7409], ["O", 0.955, 0.4709, 0.9593], ["Zr", 0.5155, 0.308, 0.3069], ["O", 0.9759, 0.6299, 0.4677], ["O", 0.1365, 0.3146, 0.9303], ["O", 0.0263, 0.3818, 0.6105], ["Y", 0.3777, 0.032, 0.1674], ["Y", 0.9433, 0.2561, 0.9799], ["Zr", 0.1222, 0.3085, 0.7464], ["O", 0.8572, 0.1328, 0.5894], ["Y", 0.3651, 0.2779, 0.9246], ["O", 0.1448, 0.7211, 0.6064], ["O", 0.7244, 0.7008, 0.7828], ["Y", 0.2951, 0.5448, 0.3421], ["O", 0.7161, 0.5334, 0.9503], ["O", 0.6766, 0.2799, 0.6525], ["O", 0.2263, 0.7221, 0.3547], ["O", 0.5834, 0.8687, 0.8862], ["O", 0.413, 0.4257, 0.2287], ["Zr", 0.7508, 0.4446, 0.1147], ["Zr", 0.8642, 0.5742, 0.846], ["Zr", 0.657, 0.9728, 0.2124], ["O", 0.4259, 0.1737, 0.2773], ["O", 0.8712, 0.3352, 0.4261], ["O", 0.8336, 0.9476, 0.1228], ["O", 0.0148, 0.8319, 0.2674], ["O", 0.1416, 0.137, 0.6962], ["Y", 0.9698, 0.488, 0.3212], ["Zr", 0.5589, 0.5394, 0.5424], ["Y", 0.8434, 0.7148, 0.5881], ["O", 0.8413, 0.737, 0.9851], ["O", 0.2987, 0.8728, 0.0563], ["O", 0.8, 0.0199, 0.8584], ["O", 0.2168, 0.9156, 0.8253], ["O", 0.3211, 0.3134, 0.7398], ["O", 0.5169, 0.3802, 0.9911], ["O", 0.3071, 0.4741, 0.9592], ["O", 0.7041, 0.1065, 0.3238], ["O", 0.7355, 0.852, 0.3317], ["O", 0.2955, 0.5497, 0.5614], ["Y", 0.3497, 0.5264, 0.7601], ["Y", 0.3842, 0.8227, 0.8898], ["Y", 0.6537, 0.3747, 0.841], ["Zr", 0.8393, 0.2254, 0.288], ["O", 0.5119, 0.3688, 0.4757], ["O", 0.9362, 0.8862, 0.5499], ["O", 0.7579, 0.3012, 0.986], ["O", 0.1313, 0.6717, 0.9491], ["O", 0.6045, 0.5778, 0.137], ["O", 0.9015, 0.3647, 0.1819], ["Y", 0.1809, 0.7472, 0.1551], ["Y", 0.3372, 0.7472, 0.5605], ["O", 0.9391, 0.0744, 0.3533], ["Y", 0.298, 0.0288, 0.6523], ["O", 0.5269, 0.2066, 0.82], ["Zr", 0.4455, 0.5229, 0.0707], ["Zr", 0.0038, 0.0095, 0.2022], ["O", 0.2434, 0.9158, 0.5195], ["O", 0.1565, 0.4964, 0.7583], ["O", 0.7007, 0.8668, 0.5886], ["O", 0.4968, 0.9121, 0.2653]]}, "structure_after_r2scan": {"lattice_angstrom": [[11.357, 0.011, -0.107], [0.011, 11.602, -0.103], [-0.107, -0.103, 11.187]], "sites_fractional": [["Y", 0.5328, 0.7246, 0.2681], ["Y", 0.7953, 0.9915, 0.47], ["Y", 0.0877, 0.8278, 0.4519], ["Zr", 0.6043, 0.8105, 0.7139], ["Zr", 0.1365, 0.5038, 0.9803], ["O", 0.1173, 0.474, 0.4068], ["O", 0.3743, 0.6626, 0.1713], ["Y", 0.9688, 0.0515, 0.7235], ["O", 0.4809, 0.6436, 0.9318], ["O", 0.6564, 0.7917, 0.129], ["O", 0.9236, 0.1534, 0.1409], ["O", 0.5032, 0.6889, 0.6401], ["O", 0.0134, 0.0716, 0.9281], ["Y", 0.6, 0.0472, 0.8825], ["O", 0.5622, 0.0401, 0.0692], ["O", 0.4695, 0.9376, 0.7484], ["O", 0.0525, 0.8843, 0.0448], ["O", 0.9734, 0.6406, 0.7233], ["Zr", 0.1729, 0.0047, 0.9752], ["O", 0.6755, 0.3303, 0.2375], ["Zr", 0.848, 0.3012, 0.6212], ["O", 0.9506, 0.2476, 0.7766], ["Y", 0.8491, 0.7597, 0.2045], ["O", 0.4614, 0.6242, 0.4152], ["Zr", 0.1032, 0.543, 0.5773], ["O", 0.4248, 0.1388, 0.5691], ["Zr", 0.4875, 0.2753, 0.6387], ["Zr", 0.8918, 0.903, 0.9473], ["O", 0.7173, 0.5898, 0.5081], ["O", 0.1567, 0.5527, 0.1518], ["O", 0.9831, 0.8661, 0.7971], ["O", 0.8326, 0.5762, 0.2118], ["O", 0.5223, 0.4589, 0.7043], ["O", 0.1724, 0.048, 0.166], ["O", 0.3039, 0.7152, 0.7616], ["Zr", 0.6532, 0.6946, 0.9798], ["Zr", 0.1218, 0.7535, 0.7835], ["O", 0.3224, 0.1045, 0.9792], ["O", 0.8091, 0.445, 0.7401], ["O", 0.961, 0.4739, 0.959], ["Zr", 0.5111, 0.3148, 0.3018], ["O", 0.9694, 0.6405, 0.4695], ["O", 0.1419, 0.3161, 0.9287], ["O", 0.024, 0.3825, 0.609], ["Y", 0.3794, 0.0316, 0.166], ["Y", 0.9506, 0.2599, 0.9823], ["Zr", 0.125, 0.3078, 0.7422], ["O", 0.852, 0.1301, 0.594], ["Y", 0.3676, 0.2784, 0.9269], ["O", 0.142, 0.721, 0.6055], ["O", 0.7303, 0.6955, 0.7724], ["Y", 0.2774, 0.5413, 0.3304], ["O", 0.7189, 0.5302, 0.9488], ["O", 0.671, 0.2787, 0.6541], ["O", 0.2274, 0.7214, 0.3586], ["O", 0.5952, 0.8446, 0.9012], ["O", 0.403, 0.4276, 0.2253], ["Zr", 0.7484, 0.4414, 0.1164], ["Zr", 0.8649, 0.5715, 0.8443], ["Zr", 0.6579, 0.9657, 0.2029], ["O", 0.428, 0.179, 0.2683], ["O", 0.8555, 0.3263, 0.4348], ["O", 0.835, 0.9427, 0.123], ["O", 0.0223, 0.8355, 0.2653], ["O", 0.1467, 0.1359, 0.6977], ["Y", 0.9339, 0.4843, 0.3507], ["Zr", 0.5614, 0.5422, 0.5426], ["Y", 0.844, 0.7235, 0.5913], ["O", 0.8416, 0.7341, 0.9845], ["O", 0.2985, 0.8766, 0.0566], ["O", 0.7846, 0.0079, 0.8511], ["O", 0.2177, 0.9141, 0.823], ["O", 0.3216, 0.319, 0.7359], ["O", 0.5228, 0.3804, 0.0002], ["O", 0.3138, 0.4709, 0.9527], ["O", 0.7052, 0.0997, 0.3149], ["O", 0.7418, 0.8524, 0.3347], ["O", 0.2865, 0.5466, 0.5622], ["Y", 0.3521, 0.532, 0.7629], ["Y", 0.3903, 0.8193, 0.8974], ["Y", 0.6531, 0.3702, 0.843], ["Zr", 0.8365, 0.2196, 0.2861], ["O", 0.5095, 0.3738, 0.4744], ["O", 0.9393, 0.8936, 0.553], ["O", 0.7676, 0.3094, 0.9874], ["O", 0.1426, 0.6761, 0.9464], ["O", 0.6043, 0.5761, 0.1397], ["O", 0.898, 0.3635, 0.1928], ["Y", 0.1839, 0.7494, 0.1496], ["Y", 0.3316, 0.7351, 0.5463], ["O", 0.9399, 0.075, 0.3539], ["Y", 0.3067, 0.0296, 0.6615], ["O", 0.5216, 0.2126, 0.8189], ["Zr", 0.4436, 0.5247, 0.0728], ["Zr", 0.0037, 0.0098, 0.2004], ["O", 0.2522, 0.909, 0.5312], ["O", 0.1569, 0.4968, 0.7647], ["O", 0.7021, 0.8701, 0.5925], ["O", 0.4996, 0.9108, 0.264]]}, "run_times": ["r²SCAN and HSE06 on the channel's crystal in our DFT code (8 atoms): 44 s on 16 vCPUs (Intel Xeon).", "melt, quench and vibrations of the glass with PET-MAD, 6 runs (99 atoms): 1,968 to 2,516 s each on 4 vCPUs (AMD EPYC).", "r²SCAN relaxation of the glass in our DFT code, 6 runs (99 atoms): 97 to 996 s each on 16 vCPUs (AMD EPYC, Intel Xeon).", "levels of the glass in our DFT code, once with HSE06 and twice with dielectric-dependent PBE0, 6 runs (99 atoms): 216 to 471 s each on 16 vCPUs (AMD EPYC, Intel Xeon).", "melt and quench of the insulator on the channel with PET-MAD, 10 runs (225 atoms): 667 to 1,393 s each on 16 vCPUs (AMD EPYC, Intel Xeon).", "r²SCAN relaxation of the stack in our DFT code, 10 runs (225 atoms): 245 to 589 s each on 16 vCPUs (AMD EPYC, Intel Xeon)."]}